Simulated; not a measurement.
{"formula": "LaB6", "space_group": "Pm-3m", "property": "orbital make-up of the electronic states", "method": {"name": "r²SCAN, with Löwdin's projections of the states", "program": "our DFT code", "known_error": "In our tests on 61 crystals, our DFT code and VASP agreed within 0.05 eV on a centre and 1 point on a share nine times in ten, but another choice of orbitals often changes a share by 10 to 60% of itself, and typically moves a centre by 0.1 eV, or by 0.3 for an early metal's d and 0.7 for a metal's p."}, "notes": ["Our DFT code projects the states on free atoms' orbitals, made orthogonal by Löwdin's method, and our own script averages over energy, so counts and shares are approximate.", "A shell's centre is the mean energy of the middle 80% of its filled states, over all its element's atoms, and its marks are the means around their 10% and 90% points. Its count includes its share of the bonds, so a formally empty shell has one too.", "Energies are from the Fermi level, and states are counted down to −12 eV, or −17 for La 5d and B 2p. A shell may have gaps between its marks, so its centre is a mean and needn't be a level. Weight in a distant band can pull a mark far out, and the centre too.", "Densities of states are of both spins, and are converged to about 5%, except beside narrow peaks and in dips. Those at the Fermi level are averaged over about 0.1 eV, so beside a steep edge they take in its tail.", "The rest of the states lies in shells that aren't named, such as most elements' outer s, or in no orbital, as between the atoms. Most metals' empty p shells aren't projected on, so their neighbours' counts and shares take in part of that weight.", "The d shell of La is wide enough to take in part of the neighbours' states, so its weight in the filled states and at the Fermi level can be too high.", "The f shell of La is empty in the free atom, so its count is mixed in from other states, and its weight in the filled states and at the Fermi level depends much on the projection."], "values": {"filled_shells": {"La 5d": {"electrons_per_atom": 1.6, "centre_eV": -4.79, "lower_mark_eV": -10.0, "upper_mark_eV": -0.6}, "La 4f": {"electrons_per_atom": 0.3, "centre_eV": -2.53, "lower_mark_eV": -6.6, "upper_mark_eV": -0.2}, "B 2p": {"electrons_per_atom": 2.4, "centre_eV": -5.76, "lower_mark_eV": -11.7, "upper_mark_eV": -2.8}}, "states_at_the_fermi_level_per_eV_per_atom": 0.11, "mean_states_per_eV_per_atom_in_ranges_from_the_fermi_level": {"−1.5 to 0 eV": 0.08, "−0.3 to 0 eV": 0.12, "0 to 0.3 eV": 0.12, "0 to 1.5 eV": 0.26}, "shares_at_the_fermi_level_percent": {"B 2p": 45, "La 5d": 32, "La 4f": 20, "the rest": 3}, "states_at_the_fermi_level_per_eV_per_atom_of_its_element": {"La 5d": 0.25, "La 4f": 0.15, "B 2p": 0.06}}, "structure": {"cell": {"a": 4.153}, "sites": [["La", "1a", 0, 0, 0], ["B", "6f", 0.2, 0.5, 0.5]], "relaxed_in": "r²SCAN", "starting_structure": "a measured one from the Crystallography Open Database"}, "ground_state": {"method": "r²SCAN", "program": "our DFT code", "energy_above_hull_meV_per_atom": 0, "magnetic_order": "none"}, "notes_on_the_results": {"notes": ["Within 1.5 eV of the Fermi level the density of states, per eV and atom and averaged over about 0.1 eV, is highest (0.46) at +1.40 eV. Within 1.5 eV of the Fermi level it is lowest (0.045) at the lower end of that range."]}, "run_times": {"this_property": ["Our DFT code, r²SCAN single point with density of states (7 atoms, 9×9×9 k-mesh, 16×16×16 k-mesh for the density of states): 6 s on 4 vCPUs (AMD EPYC)."]}}